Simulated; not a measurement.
{"formula": "Sc2AuAl", "space_group": "P4/mmm", "property": "Mössbauer parameters", "of": {"nucleus": "197Au"}, "method": {"name": "r²SCAN", "program": "dft", "known_error": "Those of linear gold(I) were 11 to 38% too small, and those of square-planar gold(III) up to 1.9 mm/s off, most of all where the measured one is near zero."}, "notes": ["Spin–orbit coupling is left out, which can move the gradients at and beside Au. In our tests it moved some heavy elements' by next to nothing, and Bi's in Bi₂Se₃ by over half.", "The line was fitted to shifts from −1.47 to +2.45 mm/s, so one outside that range may be further off."], "values": {"sites": {"Au": {"isomer_shift_mm_per_s": null, "quadrupole_splitting_mm_per_s": -0.08, "Vzz_1e21_V_per_m2": -0.76, "asymmetry": 0, "Vzz_axis": "along c"}}}, "structure": {"cell": {"a": 3.32, "c": 7.084}, "sites": [["Sc", "2g", 0, 0, 0.2432], ["Au", "1c", 0.5, 0.5, 0], ["Al", "1d", 0.5, 0.5, 0.5]], "relaxed_in": "r²SCAN", "starting_structure": "a calculated one from the Alexandria database"}, "ground_state": {"method": "r²SCAN", "program": "dft", "energy_above_hull_meV_per_atom": 47, "magnetic_order": "none"}, "notes_on_the_results": {"notes": ["The parameters are for atoms at rest. Velocities are for the γ ray of 77.3 keV. The splitting has the sign of eQVzz, for the ground level's tabulated quadrupole moment Q of +547 mb (Stone, IAEA, INDC(NDS)-0833, 2021).", "At Au the isomer shift comes out as +5.62 mm/s.", "At Au, a coarser mesh of k-points changes the quadrupole splitting by 0.01 mm/s.", "By Löwdin's projections in the DFT code, Au's d orbitals hold 9.59 electrons, and dxy + dx²−y² − (dxz + dyz)/2 − dz² is 0.00, with z along the axis of Vzz. These counts move charge from anions to cations, so they compare only between sites with like neighbours, and to about 0.03 electron. A positive imbalance makes Vzz more positive, but uneven p orbitals, which aren't counted, often outweigh it.", "The isomer shift is against a source in Pt, from the density at the nucleus by a straight line that is fitted to the measured shifts of 12 sites. It misses those by nearly a fifth of their range, so the shift isn't given as a value."]}, "run_times": {"this_property": ["r²SCAN single point with electric field gradients (4 atoms, 12,672 k-points): 1.9 min on 4 vCPUs (Intel Xeon).", "r²SCAN single point with electric field gradients on a coarser k-mesh as a check (4 atoms, 5,054 k-points): 34 s on 4 vCPUs (Intel Xeon).", "r²SCAN single point (4 atoms, 2,700 k-points): 10 s on 4 vCPUs (AMD EPYC).", "Together these used 11 vCPU-minutes."]}}